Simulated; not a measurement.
{"reaction": "Si(NHMe)(NMe2)3 → Si(NMe2)3 + NHMe", "what": "Loss of NHMe from tris(dimethylamino)(methylamino)silane as a radical, in the gas", "ligands": {"NHMe": "methylamido", "NMe2": "dimethylamido"}, "about": "Each species is calculated as one uncharged molecule in vacuum, in its lowest form found, whatever its form in a real solid, liquid or vapour. Molecules are chosen to fill series, and some have never been made.", "series": ["Loss of NHMe from M(NHMe)(NMe2)3 as a radical, in the gas", "Loss of X from Si(NMe2)3X as a radical, in the gas", "Loss of NHMe from Si(NHMe)Z3 as a radical, in the gas"], "method": {"program": "The DFT code, in Gaussian basis sets, with all electrons and scalar relativity (X2C).", "structures": "Shapes, conformers and spins were searched with the learned potential OrbMol-v2. The lowest few of each spin were then relaxed in PBE0-D3(BJ), which also gave the harmonic vibrations. That used x2c-TZVPPall on C and H, and the energies' basis on other atoms.", "energies": "Single points on those structures, each with a search for lower electronic states, in x2c-TZVPPall (quadruple zeta from K on) with added diffuse functions, and with no counterpoise correction. Open shells are unrestricted, and so is a singlet where that lowers it. Each species has the spin that is lowest in ωB97M-V, which is the main method. ωB97M(2) is a double hybrid.", "CCSD(T)": "On restricted Hartree–Fock orbitals, in x2c-TZVPPall, plus MP2's change on going to x2c-QZVPPall with added diffuse functions. Hf to Hg instead have cc-pwCVTZ-PP and cc-pwCVQZ-PP, with core potentials. The valence is correlated, with any shells just under it, and the rest is frozen. It isn't extrapolated to a complete basis.", "thermal_terms": "An ideal gas at 1 bar, of rigid rotors with PBE0-D3(BJ)'s unscaled harmonic vibrations. The entropy of modes under about 100 cm⁻¹ is damped by Grimme's formula. Only one conformer counts, so entropies and free energies of floppy molecules are rough. All the methods share these terms, and the spin–orbit shift.", "charges_and_bond_orders": "Intrinsic charges and spin populations come from the DFT code's own form of intrinsic atomic orbitals, and bond orders are Wiberg–Mayer indices in similar orbitals.", "spin_orbit_coupling": "Only degenerate radicals' first-order lowering is counted, from their PBE0 orbitals, or for a free atom from the DFT code's built-in PBE atom."}, "check_against_measurements": "This reaction counts as unchecked, as the check had too few cases like it. On 36 measured main-group bond enthalpies (nearly all to H, halogens or alkyls, and none of them to Ga or In), ωB97M-V is off by a mean of 10 kJ/mol (3.1%), and passes the marks that were set beforehand.", "check_of_the_search": "Of 139 random reactions that were searched again, with 2.5 times the effort and other random starts, 0 of 263 species and 2 of 32 saddles came out over 4 kJ/mol lower. The largest fall in a barrier was 41 kJ/mol (13%). The reaction enthalpies moved by a mean of 0.1 kJ/mol (0.04%). That leaves out 1 whose repeat hadn't ended.", "products_less_reactants": {"enthalpy_at_298_K_kJ_per_mol": {"ωB97M-V": 445.4, "PBE0-D3(BJ)": 414.7, "r²SCAN-D4": 399.0, "ωB97M(2)": 442.8, "CCSD(T)": 438.5}, "agreement": "The 5 values agree on its sign. They span 46 kJ/mol, or 10% of ωB97M-V's.", "its_parts_kJ_per_mol": {"ωB97M-V electronic energy": 460.7, "spin–orbit shift": 0.0, "PBE0-D3(BJ) zero-point energy": -19.5, "heating to 298 K": 4.2}, "PBE0-D3(BJ)_entropy_at_298_K_J_per_mol_K": 201, "ωB97M-V_Gibbs_energy_at_1_bar_kJ_per_mol": {"298 K": 386, "500 K": 345, "700 K": 305}, "D3(BJ)_dispersion's_part_of_PBE0's_value_kJ_per_mol": 18.8}, "the_broken_bond_in_PBE0-D3(BJ)": {"ligand": "NHMe", "distances_Å": {"Si–N": 1.715}, "bond_order": 0.83, "relaxed_force_constant_N_per_m": 422, "ligand's_intrinsic_charge_e": -0.38, "ligand's_Bader_charge_e": -0.79, "electronic_energy_to_part_the_unrelaxed_fragments_kJ_per_mol": 439, "their_relaxation_afterwards_kJ_per_mol": {"the rest": -5, "the ligand": -5}}, "ceilings_on_the_rate": {"method": "A rough ceiling, as no path was searched: the equilibrium constant, times the rate at which the two products would rejoin if every collision of hard spheres 5 Å across did so, and at most kT/h. A barrier to rejoining, a change of spin or the need to line up makes the real rate lower, perhaps by powers of ten. It's the forward rate alone, in the high-pressure limit, so a small molecule at a reactor's pressure can be far slower, and a surface far faster. The rates aren't checked against measurements, and an error of 10 kJ/mol changes one 8-fold at 300 °C. The methods share their entropies, whose error can be tenfold too, and isn't in the spread.", "200 °C": {"log10_of_the_rate_per_s": {"ωB97M-V": -28.8, "PBE0-D3(BJ)": -25.4, "r²SCAN-D4": -23.7, "ωB97M(2)": -28.5, "CCSD(T)": -28.0}, "spread_across_methods_in_powers_of_ten": 5.1, "in_ωB97M-V": {"set_by": "the products' parting", "ΔH_kJ_per_mol": 445, "log10_of_the_prefactor_of_exp(−ΔH/RT)_per_s": 20.3}}, "300 °C": {"log10_of_the_rate_per_s": {"ωB97M-V": -20.3, "PBE0-D3(BJ)": -17.5, "r²SCAN-D4": -16.1, "ωB97M(2)": -20.0, "CCSD(T)": -19.6}, "spread_across_methods_in_powers_of_ten": 4.2, "in_ωB97M-V": {"set_by": "the products' parting", "ΔH_kJ_per_mol": 444, "log10_of_the_prefactor_of_exp(−ΔH/RT)_per_s": 20.2}}, "400 °C": {"log10_of_the_rate_per_s": {"ωB97M-V": -14.3, "PBE0-D3(BJ)": -11.9, "r²SCAN-D4": -10.7, "ωB97M(2)": -14.1, "CCSD(T)": -13.8}, "spread_across_methods_in_powers_of_ten": 3.6, "in_ωB97M-V": {"set_by": "the products' parting", "ΔH_kJ_per_mol": 443, "log10_of_the_prefactor_of_exp(−ΔH/RT)_per_s": 20.1}}}, "species": [{"species": "Si(NHMe)(NMe2)3", "name": "tris(dimethylamino)(methylamino)silane", "formula": "C7H22N4Si", "spin": "singlet", "starts_relaxed": {"by the learned potential": 32, "by DFT, until clearly higher": 2}, "in_PBE0-D3(BJ)": {"bonds_to_the_centre": [{"ligand": "NHMe", "count": 1, "distances_Å": {"Si–N": 1.715}, "bond_order": 0.83, "relaxed_force_constant_N_per_m": 422, "ligand's_intrinsic_charge_e": -0.38}, {"ligand": "NMe2", "count": 3, "distances_Å": {"Si–N": 1.718}, "bond_order": 0.81, "relaxed_force_constant_N_per_m": 418, "ligand's_intrinsic_charge_e": -0.37}], "angles_degrees": {"N–Si–N": [105, 110, 111, 113]}, "centre's_charge_e": {"intrinsic": 1.5, "Bader": 3.16}, "dipole_moment_D": 0.45, "highest_filled_level_eV": -5.87, "orbital_gap_eV": 5.62, "zero_point_energy_kJ_per_mol": 798.2, "entropy_at_298_K_J_per_mol_K": 554, "strongest_harmonic_infrared_bands_[cm⁻¹,km/mol]": [[1024, 404], [1331, 211], [2968, 471], [2976, 178], [3008, 307]], "atoms_Å": "Si 0.000 0.000 0.000; C -0.947 -0.014 2.673; N -0.588 -0.695 1.453; H -1.015 1.058 2.481; H -1.922 -0.338 3.052; H -0.216 -0.156 3.479; H -0.537 -1.696 1.542; C -0.511 2.553 -0.949; N -0.988 1.380 -0.266; C -2.414 1.384 -0.064; H -0.916 2.637 -1.968; H -0.798 3.465 -0.409; H 0.577 2.537 -1.020; H -2.967 1.448 -1.012; H -2.727 0.473 0.447; H -2.725 2.242 0.548; C 2.505 0.619 -1.056; N 1.663 0.429 0.095; C 2.253 0.916 1.314; H 3.455 0.078 -0.944; H 2.757 1.678 -1.219; H 2.008 0.249 -1.953; H 1.612 0.692 2.167; H 2.422 2.003 1.293; H 3.225 0.440 1.496; C 0.769 -2.297 -1.328; N -0.087 -1.140 -1.285; C -1.236 -1.250 -2.144; H 1.142 -2.475 -2.346; H 0.250 -3.214 -1.010; H 1.632 -2.153 -0.676; H -1.820 -0.330 -2.118; H -0.930 -1.422 -3.184; H -1.900 -2.080 -1.859"}}, {"species": "Si(NMe2)3", "name": "tris(dimethylamido)silicon", "formula": "C6H18N3Si", "spin": "doublet", "⟨S²⟩_in_ωB97M-V": 0.752, "starts_relaxed": {"by the learned potential": 32, "by DFT, until clearly higher": 1}, "in_PBE0-D3(BJ)": {"bonds_to_the_centre": [{"ligand": "NMe2", "count": 3, "distances_Å": {"Si–N": 1.728}, "bond_order": 0.89, "relaxed_force_constant_N_per_m": 370, "ligand's_intrinsic_charge_e": -0.33}], "angles_degrees": {"N–Si–N": [108, 110]}, "centre's_charge_e": {"intrinsic": 1.02, "Bader": 2.32}, "centre's_intrinsic_spin_population": 0.68, "dipole_moment_D": 0.96, "highest_filled_level_eV": -4.45, "orbital_gap_eV": 3.3, "zero_point_energy_kJ_per_mol": 650.1, "entropy_at_298_K_J_per_mol_K": 510, "strongest_harmonic_infrared_bands_[cm⁻¹,km/mol]": [[1016, 439], [1243, 182], [1325, 171], [2982, 630], [3016, 274]], "atoms_Å": "Si 0.000 0.000 0.000; C -2.294 -1.256 -1.024; N -1.234 -1.208 -0.052; C -1.082 -2.426 0.703; H -3.261 -1.434 -0.537; H -2.355 -0.309 -1.560; H -2.146 -2.060 -1.758; H -0.238 -2.343 1.391; H -0.901 -3.293 0.054; H -1.980 -2.638 1.297; C 0.064 0.941 -2.590; N -0.280 1.191 -1.214; C -0.769 2.521 -0.964; H -0.813 1.019 -3.247; H 0.477 -0.064 -2.700; H 0.816 1.653 -2.955; H -0.973 2.652 0.098; H -1.700 2.715 -1.516; H -0.042 3.284 -1.272; C 1.098 1.516 2.009; N -0.021 0.727 1.562; C -1.047 0.552 2.556; H 1.855 1.578 1.225; H 1.572 1.080 2.899; H 0.791 2.539 2.265; H -0.662 0.051 3.454; H -1.862 -0.047 2.151; H -1.459 1.520 2.874"}}, {"species": "NHMe", "name": "methylaminyl radical", "formula": "CH4N", "smiles": "C[NH]", "spin": "doublet", "⟨S²⟩_in_ωB97M-V": 0.754}], "run_times": ["search over shapes, conformers and spins, with the learned potential OrbMol-v2, 3 runs (6 to 34 atoms): 15 to 144 s each on 4 vCPUs (AMD EPYC).", "PBE0-D3(BJ) relaxations and vibrations, in the DFT code, 2 runs (28 to 34 atoms): 95 to 228 s each on 16 vCPUs (AMD EPYC).", "single points in four functionals, with PBE0's charges and bond orders, in the DFT code, 2 runs (28 to 34 atoms): 55 to 147 s each on 16 vCPUs (AMD EPYC).", "PBE0-D3(BJ) relaxations and vibrations, in the DFT code (6 atoms): 23 s on 4 vCPUs (AMD EPYC).", "single points in four functionals, with PBE0's charges and bond orders, in the DFT code (6 atoms): 20 s on 4 vCPUs (AMD EPYC).", "CCSD(T) in a triple-zeta basis, and MP2 in a quadruple-zeta one, in the DFT code, 2 runs (28 to 34 atoms): 60 to 62 s each on one H200.", "CCSD(T) in a triple-zeta basis, and MP2 in a quadruple-zeta one, in the DFT code (6 atoms): 11 s on 4 vCPUs (AMD EPYC).", "PBE0-D3(BJ) single points of the two unrelaxed fragments, in the DFT code (28 atoms): 11 s on 8 vCPUs (AMD EPYC)."]}